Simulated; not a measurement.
{"formula": "CrCoRh2", "space_group": "I4/mmm", "property": "plasma frequency and Fermi velocity", "method": {"name": "r²SCAN", "program": "The DFT code and BoltzTraP2 26.3.1", "known_error": "In our tests on 28 metals, its plasma frequencies missed the measured ones by 13% in the median and were mostly too high, most of all in the magnets Fe and FeSn, at 1.7 and 2.6 times the measured."}, "notes": ["BoltzTraP2 interpolated the bands from 330 irreducible k-points. The sums over the Fermi surface are at 300 K, without spin–orbit coupling. The plasma frequency is Drude's, unscreened. All electrons are taken to have one mean free path λ, which isn't calculated. Correlations that make electrons heavier are left out.", "These are the figures of the magnetic order that is given, and can change much with that order.", "The remaining notes are on the crystal's structure and ground state.", "r²SCAN puts the magnetic metals Cr, Fe and Co too low in energy beside many of their compounds, so one that has been made can seem unstable, most of all where that element is among its competing phases.", "r²SCAN can give a metal moments that are too large, or that the real one lacks, and can choose the wrong order."], "structure": {"cell": {"a": 3.857, "c": 7.076}, "sites": [["Cr", "2a", 0, 0, 0], ["Co", "2b", 0, 0, 0.5], ["Rh", "4d", 0, 0.5, 0.25]], "relaxed_in": "r²SCAN", "starting_structure": "a calculated one from the Alexandria database"}, "values": {"plasma_frequency_eV": 5.92, "rms_fermi_velocity_1e5_m_per_s": 4.99, "resistivity_times_mean_free_path_1e-16_ohm_m2": 7.44, "lowest_plasma_frequency_eV": 5.85, "highest_plasma_frequency_eV": 6.05, "resistivity_times_mean_free_path_along_best_axis_1e-16_ohm_m2": 7.16, "resistivity_times_mean_free_path_along_worst_axis_1e-16_ohm_m2": 7.59, "spin_polarisation_of_current_percent": -21}, "ground_state": {"method": "r²SCAN", "program": "dft", "energy_above_hull_meV_per_atom": 46, "magnetic_order": "ferrimagnetic"}, "notes_on_the_results": {"notes": ["The plasma frequency is 5.85 eV in the ab plane and 6.05 along c, with a root mean square of 5.92.", "The resistivity times λ is 7.59 × 10⁻¹⁶ Ω m² in the ab plane and 7.16 along c, with a harmonic mean of 7.44.", "The mean plasma frequency is 3.73 eV for the majority spin and 4.59 eV for the minority spin, which add in squares. In these sums the two spins have 0.22 and 0.49 states per eV and atom, with root-mean-square velocities of 5.60 and 4.68 × 10⁵ m/s. With one relaxation time, the current's spin polarisation is 21%, in favour of the minority spin."]}, "run_times": {"this_property": ["r²SCAN single point with band energies, 3 runs (4 atoms, 3,888 k-points, spin-polarised): from 12 s (bands at 330 k-points) to 13 s (bands at 320 k-points) on 16 vCPUs (AMD EPYC), summing to 38 s.", "BoltzTraP2, band interpolation and Boltzmann transport, 2 runs (4 atoms): 17 s (10 bands, 163 irreducible k-points) and 18 s (11 bands, 330 irreducible k-points) on 4 vCPUs (AMD EPYC).", "Together these used 12 vCPU-minutes."]}}